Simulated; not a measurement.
{"formula": "PtF4", "space_group": "Fdd2", "property": "surface energy and band edges", "of": {"face": "(1 0 0)", "terminations": ["half a plane of F, with 2 F at 0.10 Å beneath it as cut", "half a plane of F, with Pt at 1.10 Å beneath it as cut"]}, "method": {"name": "r²SCAN on a slab", "program": "dft"}, "notes": ["The cut leaves half of one plane on each side, and a face that ends in a whole plane can have very different values.", "The cut breaks 7.3 Pt–F (1.97 to 2.04 Å) bonds per nm², for the two new faces together.", "The slab's two sides differ, so its energy and stress are their means, and any pair of numbers is in the order of the terminations.", "The slab is bare and stoichiometric. A learned potential (PET-OMat) chose its cut.", "The values leave out spin–orbit coupling.", "The remaining notes are on the crystal's structure and ground state.", "In our tests on compounds of Rh, Ir, Pd, Pt or Au with oxygen or a halogen, the gap in r²SCAN was typically 30 to 50% narrower than HSE06's, which may itself be too wide.", "With spin–orbit coupling a gap in r²SCAN is usually too narrow, so it needn't be nearer the real one than the gap without."], "caution": "Some of these results are doubtful; see the notes after them.", "values": {"mean_surface_energy_J_per_m2": null, "ionisation_energy_eV": null, "electron_affinity_eV": null}, "structure": {"cell": {"a": 9.289, "b": 9.564, "c": 5.739}, "sites": [["Pt", "8a", 0, 0, 0], ["F", "16b", 0.1181, 0.0858, 0.7768], ["F", "16b", 0.1199, 0.0878, 0.2601]], "relaxed_in": "r²SCAN", "starting_structure": "a measured one from the Crystallography Open Database", "slab": {"atoms": 50, "thickness_A": 23.2, "surface_cell": {"a": 5.58, "b": 5.58, "gamma": 118.1}}}, "ground_state": {"method": "r²SCAN", "program": "dft", "energy_above_hull_meV_per_atom": 0, "magnetic_order": "none"}, "notes_on_the_results": {"notes": ["As cut, the slab has an electric field inside, from a polar cut or from charge that passes between its sides, and it wasn't relaxed. Another termination of this face needn't have one. Such a field tilts a slab's levels, and makes its energy depend on its thickness. So its figures are unreliable, and none is given as a value."], "on_the_method": {"known_error": "None applies, since it gives no value."}}, "run_times": {"this_property": ["The learned potential PET-OMat, first guess at the structure, which DFT may not use (10 atoms): 9 s on 4 vCPUs (Intel Xeon).", "The learned potential PET-OMat, screening and relaxations of candidate slabs, 6 runs (at most 128 atoms): from 69 s (1 face) to 12 min (13 faces) on 16 vCPUs, summing to 23 min.", "r²SCAN single point, 24 runs: from 20 s (60 atoms, 6 k-points, cell with vacuum) to 8.7 min (100 atoms, 63 k-points, cell with vacuum) on 16 vCPUs (AMD EPYC), summing to 46 min.", "r²SCAN single point, 8 runs: from 9 s (10 atoms, 96 k-points) to 44 s (20 atoms, 160 k-points) on 4 vCPUs (AMD EPYC), summing to 2.5 min.", "r²SCAN relaxation in a fixed cell, 2 runs (cell with vacuum): 42 s (60 atoms, 6 k-points, 7 steps) and 3.2 min (100 atoms, 12 k-points, 8 steps) on 16 vCPUs (AMD EPYC).", "r²SCAN single point with band energies (100 atoms, 20 k-points, bands at 22 k-points, cell with vacuum): 3.9 min on 16 vCPUs (AMD EPYC).", "r²SCAN single point with band energies, 2 runs (10 atoms, bands at 1 k-point): 8 s (4×4×4 k-mesh) and 9 s (105 k-points) on 4 vCPUs (AMD EPYC).", "HSE06 single point with band energies (10 atoms, 105 k-points, bands at 3 k-points): 31 s on 16 vCPUs (AMD EPYC).", "HSE06 single point (60 atoms, 6 k-points, cell with vacuum): 25 min on 16 vCPUs (AMD EPYC).", "Together these used 28 vCPU-hours.", "These runs were for 8 cuts of its faces together."]}}